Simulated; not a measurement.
{"formula": "LiTaH4", "space_group": "P4/mmm", "property": "Bader charges", "method": {"name": "r²SCAN, with Bader's analysis of the density", "program": "our DFT code", "known_error": "In our tests on over 100 crystals, our DFT code's and VASP's mean charges of an element differed by 0.01 e in the median, and by about 0.3 e at most, in perchlorates, where our DFT code's match a calculation with all the electrons."}, "notes": ["A Bader charge is not an oxidation state: in a salt it's usually smaller, and in an alloy it also counts how the atoms share the space.", "Our own script averages the atoms' charges, and gives any maximum of the density on a bond between two like atoms of a non-metal or metalloid to those atoms.", "Electrons between the atoms, as in an electride, count as an atom's unless the density has a maximum there.", "The values leave out spin–orbit coupling."], "values": {"mean_charges_e": {"Li": 0.89, "Ta": 1.6, "H": -0.62}, "mean_basin_volumes_Å3": {"Li": 3.2, "Ta": 13.8, "H": 7.0}}, "structure": {"cell": {"a": 2.993, "c": 5.004}, "sites": [["Li", "1a", 0, 0, 0], ["Ta", "1d", 0.5, 0.5, 0.5], ["H", "4i", 0, 0.5, 0.2569]], "relaxed_in": "r²SCAN", "starting_structure": "a calculated one from the Alexandria database"}, "ground_state": {"method": "r²SCAN", "program": "our DFT code", "energy_above_hull_meV_per_atom": 0, "magnetic_order": "none"}, "run_times": {"this_property": ["Our DFT code, r²SCAN single point with Bader charges (6 atoms, 1,960 k-points): 10 s on 4 vCPUs (Intel Xeon)."]}}